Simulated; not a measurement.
{"formula": "Ba2YGaO5", "space_group": "P2_1/c", "property": "band gap under pressure", "method": {"name": "r²SCAN, from cells of slightly less and more volume with the shape and atoms relaxed, at 0 K", "program": "dft", "known_error": "In our tests of r²SCAN on nine mostly stiff crystals without moments, the gap's dE/d ln V was on average 1.0 eV from the measured one and its dE/dP 7 meV per GPa, though a soft crystal's error per GPa can be many times that."}, "notes": ["The remaining notes are on the crystal's structure and ground state.", "The gap in r²SCAN is typically 20 to 30% too narrow, by our tests."], "caution": "Some of these results are doubtful; see the notes after them.", "structure": {"cell": {"a": 7.773, "b": 6.072, "c": 14.604, "beta": 120.36}, "sites": [["Ba", "4e", 0.1148, 0.2422, 0.1198], ["Ba", "4e", 0.3664, 0.7395, 0.349], ["Y", "4e", 0.1375, 0.2487, 0.3713], ["Ga", "4e", 0.3398, 0.7371, 0.083], ["O", "4e", 0.0252, 0.5461, 0.7727], ["O", "4e", 0.1639, 0.7348, 0.633], ["O", "4e", 0.2561, 0.5456, 0.479], ["O", "4e", 0.2868, 0.0382, 0.5192], ["O", "4e", 0.3905, 0.2351, 0.8246]], "relaxed_in": "r²SCAN", "starting_structure": "a guess, made by putting other elements into another crystal's structure, and relaxing or resizing it with learned potentials"}, "values": {"gap_slope_with_pressure_meV_per_GPa": 94.3, "gap_slope_with_log_volume_eV": -7.13, "least_direct_gap_slope_with_log_volume_eV": null, "hydrostatic_bulk_modulus_GPa": 75.6}, "ground_state": {"method": "r²SCAN", "program": "dft", "energy_above_hull_meV_per_atom": 0, "band_gap_eV": 4.27, "magnetic_order": "none"}, "notes_on_the_results": {"notes": ["With 2% less and more volume (steps of 0.02 in ln V), and the shape and atoms relaxed, the pressure changes by +1.60 and −1.42 GPa, which is a bulk modulus of 75.6 GPa. Each 1% of volume changes a by 0.49%, b by 0.22% and c by 0.58%, and the angles too.", "The r²SCAN gap changes by +140 meV when squeezed and by −145 meV when stretched, so dE/d ln V is −7.13 eV and dE/dP is 94.3 meV per GPa.", "The least direct gap changes by +130 meV when squeezed and by −155 meV when stretched. Those make no single slope. The squeezed side alone gives a dE/d ln V of −6.48 eV and the stretched side −7.77, and neither counts as a result."]}, "run_times": {"this_property": ["r²SCAN relaxation in a fixed cell, 9 runs (36 atoms, 72 k-points): from 30 s (4 steps) to 2.2 min (5 steps) on 16 vCPUs, summing to 11 min.", "r²SCAN single point with band energies, 3 runs (36 atoms, 18 k-points, bands at 39 k-points): 12 to 39 s each on 16 vCPUs, summing to 63 s.", "Together these used 3.2 vCPU-hours."]}}